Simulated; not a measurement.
{"film": "amorphous SiO₂ with one OH group to six Si", "gas": "NH₃", "method": "Plane-wave PAW DFT in VASP 6.6.1, at Γ, in fixed periodic cells with one neutral molecule or atom of the gas. The learned potential PET-MAD-S 1.6, with D3, proposed the sites and paths, and chose the optimiser's steps. Any structure here was then relaxed on r²SCAN+rVV10's own forces, with a cutoff of 400 eV and VASP's standard PAW datasets for most non-metals. Those settings also gave the vibrations, and leave multiple bonds such as N₂'s about 1% too long. Energies are single points at those structures, with more accurate datasets and a cutoff of 600 eV, in r²SCAN+rVV10, rev-vdW-DF2, PBE0-D3(BJ) and r²SCAN. The last lacks long-range dispersion, and any of them may prefer another site or path than the first's. Spin is assumed to be absent. Energies have no zero-point or thermal term, unless they say so.", "cells": "The film is modelled by 5 periodic cells, with no surface, which were chosen from 12 for a low energy and a wide gap. Each was built from chosen groups, with no dangling bond, by Wooten, Winer and Weaire's bond switching on our own rough springs, at a chosen 2.15 g/cm³, so its chemistry is assumed, and a deposited film has more defects. The learned potential PET-MAD-S 1.6 then relaxed each, with or without a brief anneal, and kept whichever of 60 or more local disturbances lowered it, and r²SCAN+rVV10 relaxed it to zero stress. This case tried 5 of them, with their atoms relaxed again in VASP.", "check_against_measurements": "This case has no verdict of its own. r²SCAN+rVV10's medians, with zero-point energy, were compared with measurements by marks that were set beforehand. For He, Ne, H₂, O₂, Ar and N₂ in plain, melt-quenched amorphous SiO₂ they're 0.07 eV from silica glass's heats of solution on average, and five bind too strongly. That passes the mark of 0.1 eV, but is 64% of their mean size, so it shows little more than that they're small. SiO₂ of ordinary density that was built by bond switching does the same.", "known_errors": "These are in r²SCAN+rVV10, with percentages of the values' mean size. A case's cells scatter by 0.12 eV (33%) on average, as a standard deviation, so a median of five is itself rough. In cells of 22 films, nearly all of light elements, eight k-points, relaxing at the final settings, or single points in a second code (our DFT code) each moved the value by at most 0.006 eV (under 2%) on average, as did eight copies of the cell with one molecule, in the learned potential. A harder search from another seed found a site more than 0.05 eV lower in 1 of 30 cells, by 0.38 eV (57% of that one).", "film_alone": {"atoms_in_a_cell": {"Si": 36, "O": 75, "H": 6}, "density_g_per_cm3": 2.19, "median_gap_at_Γ_eV": {"r²SCAN+rVV10": 6.13, "rev-vdW-DF2": 5.36, "PBE0-D3(BJ)": 8.2, "r²SCAN": 6.26}}, "definitions": "A cell's energy of solution is that of moving one molecule or atom from the vacuum to the lowest site found in that cell, and is negative where it binds. The gas has to stay whole, with no new covalent bond, though it may bind to a metal's ion, and H₂O, NH₃, HF and H₂ to any cation. The potential relaxed it from dozens of starts in each cell, and r²SCAN+rVV10 from the lowest few of those. A real film also has rare sites that cells so small lack, which could hold the first of a gas more tightly. The gas's vibrations are harmonic, with the film held. One whose force constant is negative or under 0.05 eV/Å² is listed as soft, and is raised to that wherever it's used. The film's strain energy is that of its atoms as they stand, with the gas taken away, minus the relaxed film's. Two of the film's atoms count as bonded up to 0.33 Å beyond their covalent radii's sum, but not a metal to a metal, Si or Ge, nor two cations that only share an edge. A bond is listed as broken or made only if their distance also changes by more than 0.5 Å.", "cells_with_a_value": 5, "free_gas_in_r²SCAN+rVV10": {"bonds_Å": [1.017, 1.017, 1.018], "wavenumbers_per_cm": [1030, 1650, 1650, 3460, 3580, 3580]}, "median_energy_of_solution_eV": {"r²SCAN+rVV10": -0.84, "rev-vdW-DF2": -0.8, "PBE0-D3(BJ)": -0.83, "r²SCAN": -0.64}, "methods_with_dispersion_agree": {"on_the_sign": true, "spread_eV": 0.04, "as_a_percent_of_r²SCAN+rVV10's": 5}, "r²SCAN+rVV10's_median_with_the_gas's_zero-point_energy_eV": -0.75, "by_cell": {"cell 1": {"energy_above_the_free_gas_eV": {"r²SCAN+rVV10": -0.87, "rev-vdW-DF2": -0.8, "PBE0-D3(BJ)": -0.83, "r²SCAN": -0.64}, "r²SCAN+rVV10": {"zero-point_energy_above_the_free_gas's_eV": 0.11, "gas's_wavenumbers_per_cm": [130, 160, 190, 250, 470, 490, 1160, 1620, 1640, 3460, 3570, 3580], "gas's_bonds_Å": [1.018, 1.018, 1.019], "nearest_contacts_Å": "N···H 1.62, H···O 2.49, H···O 2.51, H···O 2.51, H···O 2.59, H···O 2.63", "gas's_Bader_charge": 0.08, "from_its_centre_to_the_untouched_film's_nearest_atom_Å": 2.4, "film's_largest_move_Å": "H 1.00", "film's_strain_energy_eV": 0.22, "film's_bonds_changed": "none", "gas's_atoms_from_its_centre_Å": "N -0.03 -0.04 -0.04; H 0.25 -0.55 0.79; H 0.80 0.41 -0.42; H -0.65 0.71 0.25", "film's_atoms_within_4_Å_of_that_centre": "H -0.77 -0.96 -1.16; O -1.24 -1.62 -1.79; O 0.27 1.52 -2.61; O -0.30 3.07 -0.53; O 2.09 -2.35 -0.43; O -2.87 -0.08 1.41; O -0.94 -1.13 2.90; O -2.99 0.78 -1.03; O 3.21 -0.44 0.88; O 1.62 -1.11 2.92; Si -0.46 2.90 -2.15; Si -1.49 -3.09 -1.22; Si 3.39 -1.38 -0.42; O 3.34 -0.45 -1.74; O -2.24 -3.07 0.22; Si -2.54 -0.96 2.73; Si -3.87 0.16 0.16; O -0.08 -3.87 -0.96"}}, "cell 2": {"energy_above_the_free_gas_eV": {"r²SCAN+rVV10": -0.84, "rev-vdW-DF2": -0.83, "PBE0-D3(BJ)": -0.83, "r²SCAN": -0.64}, "r²SCAN+rVV10": {"zero-point_energy_above_the_free_gas's_eV": 0.1, "gas's_wavenumbers_per_cm": [80, 110, 160, 260, 460, 520, 1140, 1630, 1650, 3430, 3540, 3550], "gas's_bonds_Å": [1.02, 1.02, 1.02], "nearest_contacts_Å": "N···H 1.60, H···O 2.29, N···O 2.62, H···O 2.65, H···O 2.86, H···O 2.89", "gas's_Bader_charge": 0.09, "from_its_centre_to_the_untouched_film's_nearest_atom_Å": 2.25, "film's_largest_move_Å": "H 1.18", "film's_strain_energy_eV": 0.25, "film's_bonds_changed": "none", "gas's_atoms_from_its_centre_Å": "N 0.02 -0.06 -0.03; H -0.86 -0.15 0.48; H 0.74 0.25 0.63; H -0.10 0.69 -0.71", "film's_atoms_within_4_Å_of_that_centre": "H 0.44 -1.46 -0.65; O 0.73 -2.36 -1.07; O 2.04 1.79 1.70; O -1.54 -2.56 1.33; O -0.28 2.94 1.62; O -0.63 -1.01 3.23; Si 0.87 2.44 2.64; O -3.47 0.07 1.64; Si 0.98 -3.78 -0.40; Si -0.92 -2.55 2.84; O 0.22 1.39 3.67; O 3.52 -1.17 1.31; O 0.92 0.65 -3.82"}}, "cell 3": {"energy_above_the_free_gas_eV": {"r²SCAN+rVV10": -0.92, "rev-vdW-DF2": -0.91, "PBE0-D3(BJ)": -0.88, "r²SCAN": -0.69}, "r²SCAN+rVV10": {"zero-point_energy_above_the_free_gas's_eV": 0.11, "gas's_wavenumbers_per_cm": ["soft", 150, 150, 280, 520, 560, 1120, 1610, 1640, 3430, 3540, 3580], "gas's_bonds_Å": [1.018, 1.018, 1.022], "nearest_contacts_Å": "N···H 1.55, H···O 2.19, H···O 2.46, H···O 2.55, N···O 2.59, H···O 2.67", "gas's_Bader_charge": 0.1, "from_its_centre_to_the_untouched_film's_nearest_atom_Å": 2.26, "film's_largest_move_Å": "H 1.08", "film's_strain_energy_eV": 0.25, "film's_bonds_changed": "none", "gas's_atoms_from_its_centre_Å": "N -0.04 -0.05 0.01; H 0.59 -0.30 -0.75; H -0.52 0.82 -0.23; H 0.52 0.11 0.85", "film's_atoms_within_4_Å_of_that_centre": "H -1.04 -1.18 0.34; O -1.71 -1.93 0.65; O 1.93 -0.48 2.42; O 2.56 -1.76 -0.81; O -1.04 -1.53 -2.64; O 0.11 3.25 0.26; O -3.13 1.28 0.07; O -2.57 0.56 -2.32; O 2.99 1.49 1.11; O -1.18 -1.13 3.15; O 0.48 -3.24 -1.41; O 2.19 2.59 -1.18; Si -1.79 -2.31 2.19; H 2.01 -1.37 2.79; Si 0.88 3.55 -1.12; O -1.84 2.83 1.88; Si 3.41 1.85 -0.42; Si -1.91 -0.41 -3.40; Si 3.36 0.18 2.02"}}, "cell 4": {"energy_above_the_free_gas_eV": {"r²SCAN+rVV10": -0.74, "rev-vdW-DF2": -0.69, "PBE0-D3(BJ)": -0.69, "r²SCAN": -0.51}, "r²SCAN+rVV10": {"zero-point_energy_above_the_free_gas's_eV": 0.11, "gas's_wavenumbers_per_cm": [110, 130, 190, 300, 470, 530, 1160, 1630, 1640, 3430, 3540, 3570], "gas's_bonds_Å": [1.018, 1.019, 1.021], "nearest_contacts_Å": "N···H 1.57, H···O 2.37, H···O 2.46, H···O 2.54, N···O 2.60, H···O 2.72", "gas's_Bader_charge": 0.09, "from_its_centre_to_the_untouched_film's_nearest_atom_Å": 1.99, "film's_largest_move_Å": "H 0.81", "film's_strain_energy_eV": 0.31, "film's_bonds_changed": "none", "gas's_atoms_from_its_centre_Å": "N 0.02 0.06 0.02; H -0.07 0.08 -0.99; H 0.63 -0.73 0.25; H -0.89 -0.16 0.41", "film's_atoms_within_4_Å_of_that_centre": "H 0.55 1.46 0.50; O 0.90 2.38 0.82; O 0.56 -2.70 -1.06; O -2.29 0.78 -2.00; O -1.90 2.56 -0.14; O -1.67 -1.76 -2.21; O 0.91 -0.03 -3.24; Si -1.01 -2.95 -1.33; O -1.78 -3.01 0.09; O 2.78 1.18 -1.96; O 2.73 -1.43 -1.87; Si 0.46 2.95 2.24; Si 2.46 -0.14 -2.83; Si -2.87 -0.69 -2.34; Si -2.77 2.22 -1.45; O -1.16 2.78 2.41; O 2.34 -0.15 3.10; Si 1.99 -2.86 -1.80; H 0.46 -0.62 -3.88; O 3.93 0.51 0.32"}}, "cell 5": {"energy_above_the_free_gas_eV": {"r²SCAN+rVV10": -0.79, "rev-vdW-DF2": -0.71, "PBE0-D3(BJ)": -0.76, "r²SCAN": -0.56}, "r²SCAN+rVV10": {"zero-point_energy_above_the_free_gas's_eV": 0.11, "gas's_wavenumbers_per_cm": [160, 180, 200, 240, 480, 510, 1140, 1630, 1650, 3440, 3550, 3560], "gas's_bonds_Å": [1.019, 1.02, 1.02], "nearest_contacts_Å": "N···H 1.65, H···O 2.19, H···O 2.28, H···O 2.36, H···O 2.53, H···O 2.61", "gas's_Bader_charge": 0.06, "from_its_centre_to_the_untouched_film's_nearest_atom_Å": 2.52, "film's_largest_move_Å": "H 1.13", "film's_strain_energy_eV": 0.26, "film's_bonds_changed": "none", "gas's_atoms_from_its_centre_Å": "N -0.05 0.03 0.03; H -0.20 -0.18 -0.96; H 0.74 0.66 0.08; H 0.21 -0.84 0.49", "film's_atoms_within_4_Å_of_that_centre": "H -1.28 0.74 0.87; O -2.00 1.24 1.40; O 1.37 2.15 1.56; O 0.61 1.03 -2.81; O -1.83 -1.94 1.68; O -1.02 -1.69 -2.46; O -0.76 -3.16 -0.31; O 0.65 -2.13 2.63; Si -0.40 -3.05 -1.89; O -1.48 2.51 -2.17; Si -2.20 -2.94 0.45; O 2.18 -0.10 3.00; Si -3.19 1.98 0.66; O -3.49 1.38 -0.83; Si 2.18 1.50 2.85; Si -0.90 -2.42 2.92; Si -0.19 2.38 -3.15; O 1.18 -3.08 -2.23; O 3.15 0.86 -2.31; O -2.54 0.31 -3.07"}}}, "run_times": ["r²SCAN+rVV10 relaxation and vibrations of the free gas, in VASP (4 atoms): 650 s on 16 vCPUs (Intel Xeon).", "single points in r²SCAN+rVV10, then rev-vdW-DF2, then r²SCAN, then PBE0-D3(BJ), in VASP, 16 runs (4 to 121 atoms): 165 to 2,129 s each on 16 vCPUs (AMD EPYC, Intel Xeon).", "r²SCAN+rVV10 relaxation of the film alone, in VASP, 11 runs (117 atoms): 204 to 2,858 s each on 16 vCPUs (AMD EPYC, Intel Xeon).", "the search for sites and paths with the learned potential PET-MAD-S 1.6, 5 runs (121 atoms): 7,362 to 11,345 s each on 16 vCPUs (AMD EPYC).", "r²SCAN+rVV10 relaxation of the gas at a site, in VASP, 18 runs (121 atoms): 153 to 576 s each on 16 vCPUs (AMD EPYC, Intel Xeon).", "r²SCAN+rVV10 search for the saddle at a top, in VASP, 46 runs (121 atoms): 337 to 4,803 s each on 16 vCPUs (AMD EPYC, Intel Xeon).", "r²SCAN+rVV10 relaxations from both sides of the highest top, in VASP, 7 runs (121 atoms): 565 to 1,562 s each on 16 vCPUs (AMD EPYC, Intel Xeon).", "single points in r²SCAN+rVV10, in VASP, 10 runs (117 atoms): 240 to 468 s each on 16 vCPUs (AMD EPYC, Intel Xeon).", "r²SCAN+rVV10 vibrations of the gas in the held film, in VASP, 10 runs (121 atoms): 911 to 2,744 s each on 16 vCPUs (AMD EPYC, Intel Xeon)."]}